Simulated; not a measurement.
{"formula": "RbNCl", "space_group": "P2_1/c", "property": "band gap", "method": {"name": "HSE06, without phonons or spin–orbit coupling, but for the values that name the coupling", "program": "dft"}, "values": {"band_gap_eV": 5.6, "gap_type": "direct", "valence_top_at": "Γ", "conduction_bottom_at": "Γ", "least_direct_gap_eV": 5.6, "band_gap_with_spin_orbit_eV": 5.56}, "structure": {"cell": {"a": 9.894, "b": 4.569, "c": 9.163, "beta": 87.69}, "sites": [["Rb", "4e", 0.1635, 0.2487, 0.3672], ["N", "4e", 0.4633, 0.0585, 0.9679], ["Cl", "4e", 0.1653, 0.7483, 0.1179]], "relaxed_in": "r²SCAN+rVV10", "starting_structure": "a calculated one from the Alexandria database"}, "ground_state": {"method": "r²SCAN+rVV10", "program": "dft", "energy_above_hull_meV_per_atom": 57, "band_gap_eV": 4.36, "magnetic_order": "none"}, "notes_on_the_results": {"notes": ["The gap with spin–orbit coupling is HSE06's, less the 0.04 eV that the coupling takes from the gap in r²SCAN on this structure."], "on_the_method": {"known_error": "In our tests on ten ionic halides to which it gave 4 to 6 eV, HSE06 was 1.1 to 2.6 eV narrower than the measured band gap."}}, "run_times": {"this_property": ["HSE06 single point with band energies (12 atoms, 12 k-points, bands at 4 k-points): 9 s on 16 vCPUs (Intel Xeon).", "r²SCAN single point, 2 runs (12 atoms): 7 s (24 k-points) and 21 s (96 k-points) on 4 vCPUs (Intel Xeon).", "r²SCAN single point with band energies (12 atoms, 24 k-points, bands at 71 k-points): 9 s on 16 vCPUs (Intel Xeon).", "r²SCAN single point with band energies (12 atoms, 24 k-points, bands at 10 k-points): 12 s on 4 vCPUs (Intel Xeon).", "r²SCAN+SOC single point with band energies (12 atoms, 24 k-points, with a search for the band edges over many further k-points): 12 s on 16 vCPUs (Intel Xeon).", "Together these used 11 vCPU-minutes.", "Of these, the runs added for a study of the band edges with spin–orbit coupling (methods run: r²SCAN, r²SCAN+SOC) used 8.3 vCPU-minutes.", "A calculation may also rest on runs that weren't added for it."]}}